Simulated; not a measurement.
{"formula": "La2Pt9In", "space_group": "Cmmm", "property": "electric field gradients and quadrupole couplings", "method": {"name": "r²SCAN", "program": "dft", "known_error": "These runs use's own PAW data, which differ from the ground state's."}, "notes": ["The gradients are for atoms at rest. Vzz is the tensor's principal value of largest size. A coupling is the size of eQVzz/h, for the isotope's tabulated quadrupole moment Q (Stone, IAEA, INDC(NDS)-0833, 2021). A site's number counts its element's sites in the structure's order.", "Spin–orbit coupling is left out, which can move the gradients at and beside Pt and In. In our tests it moved some heavy elements' by next to nothing, and Bi's in Bi₂Se₃ by over half."], "caution": "Some of these results are doubtful; see the notes after them.", "values": {"sites": {"La": {"Vzz_1e21_V_per_m2": 16.1, "asymmetry": 0.19, "isotope": "139La", "quadrupole_coupling_size_MHz": 80.2, "highest_NQR_line_MHz": 17.1}, "Pt1": {"Vzz_1e21_V_per_m2": -22.1, "asymmetry": 0.78, "Vzz_axis": "along b"}, "Pt2": {"Vzz_1e21_V_per_m2": 21.9, "asymmetry": 0.96, "Vzz_axis": "at 60° to its shortest bond (to Pt)"}, "Pt3": {"Vzz_1e21_V_per_m2": 17.0, "asymmetry": 0.46, "Vzz_axis": "at 48° to its shortest bond (to In)"}, "Pt4": {"Vzz_1e21_V_per_m2": -18.9, "asymmetry": 0.37, "Vzz_axis": "at 32° to its shortest bond (to Pt)"}, "In": {"Vzz_1e21_V_per_m2": 16.1, "asymmetry": 0.87, "isotope": "115In", "quadrupole_coupling_size_MHz": 301, "highest_NQR_line_MHz": 46.9}}}, "structure": {"cell": {"a": 5.463, "b": 9.4, "c": 8.937}, "sites": [["La", "4k", 0, 0, 0.2286], ["Pt", "2b", 0.5, 0, 0], ["Pt", "4e", 0.25, 0.25, 0], ["Pt", "4f", 0.25, 0.25, 0.5], ["Pt", "8n", 0, 0.328, 0.2501], ["In", "2c", 0.5, 0, 0.5]], "relaxed_in": "r²SCAN", "starting_structure": "a guess, made by putting other elements into a known structure and scaling its cell"}, "ground_state": {"method": "r²SCAN", "program": "dft", "energy_above_hull_meV_per_atom": 0, "magnetic_order": "none"}, "notes_on_the_results": {"notes": ["By Löwdin's projections in the DFT code, Pt1's d orbitals hold 8.97 electrons, and dxy + dx²−y² − (dxz + dyz)/2 − dz² is +0.13, with z along the axis of Vzz; Pt2's d orbitals hold 8.97 electrons, and dxy + dx²−y² − (dxz + dyz)/2 − dz² is −0.12, with z along the axis of Vzz; Pt4's d orbitals hold 9.02 electrons, and dxy + dx²−y² − (dxz + dyz)/2 − dz² is +0.18, with z along the axis of Vzz. These counts move charge from anions to cations, so they compare only between sites with like neighbours, and to about 0.03 electron. A positive imbalance makes Vzz more positive, but uneven p orbitals, which aren't counted, often outweigh it.", "The gradient at Pt1, Pt2, Pt3 and Pt4 is what is left of large parts that cancel.", "At La and In, a coarser mesh of k-points may change the gradient by up to a quarter, or by 0.04 × 10²¹ V/m² where it is small.", "We haven't compared a gradient at Pt1, Pt2, Pt3 and Pt4 with measurement, so the known error doesn't cover it.", "Where the asymmetry is near 1, Vzz's sign and axis say little."]}, "run_times": {"this_property": ["r²SCAN single point with electric field gradients (12 atoms, 864 k-points): 2.2 min on 4 vCPUs (Intel Xeon).", "r²SCAN single point with electric field gradients on a coarser k-mesh as a check (12 atoms, 384 k-points): 26 s on 4 vCPUs (Intel Xeon).", "r²SCAN single point (12 atoms, 384 k-points): 53 s on 4 vCPUs (AMD EPYC).", "Together these used 14 vCPU-minutes."]}}